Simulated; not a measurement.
{"formula": "SrSnTeO6", "space_group": "P312", "property": "point defect", "of": {"defect": "Sn on Sr's site"}, "method": {"name": "r²SCAN supercell at one k-point, searched from several starting structures in PBEsol, relaxed in VASP, given its energies by single points in our DFT code, corrected for its size, and set against HSE06's band edges", "program": "VASP 6.6.1 for the supercells' structures, with our DFT code for their energies, our DFT code for the band edges and the permittivity, and pydefect 0.10.1 for the correction", "known_error": "This sort of defect wasn't checked systematically, but donors' levels deeper than 0.1 eV were 0.4 eV from measured ones on average, and anion vacancies' 0.6 eV; formation energies were 0.5 eV off for Schottky and Frenkel pairs, nearly all in halides, and a like calculation of neutral oxygen vacancies was 0.8 eV off. All those tests but the oxygen vacancies' had VASP's energies for the supercells, and not our DFT code's. The cells weren't relaxed again in our DFT code, which would usually change the energies only slightly. A capture's relaxation and emission peak are more sensitive to that."}, "notes": ["Charges from +2 to 0 were calculated, in a supercell of 72 atoms whose images lie 10.6 Å apart. There, at one mean-value k-point, away from Γ, VASP relaxed ten defect structures with PBEsol, and then, with r²SCAN, the best at each charge that the defect held. A relaxation stops, often at its first step in the second functional, once it is predicted to gain under 4 meV more in the first or 8 meV in the second, and that gain is counted. One that runs out of steps may have up to 50 meV left. The size correction (after Kumagai and Oba) uses a static permittivity of 7.1 to 9.5 by axis.", "The remaining notes are on the crystal's structure and ground state.", "The gap in r²SCAN is typically 20 to 30% too narrow, by our tests."], "caution": "Some of these results are doubtful; see the notes after them.", "structure": {"cell": {"a": 5.319, "c": 5.368}, "sites": [["Sr", "1a", 0, 0, 0], ["Sn", "1d", "1/3", "2/3", 0.5], ["Te", "1f", "2/3", "1/3", 0.5], ["O", "6l", 0.3847, 0.0186, 0.705]], "relaxed_in": "r²SCAN", "starting_structure": "a calculated one, made by putting other elements into a structure from the Materials Project or the Crystallography Open Database and relaxing it with the learned potential PET-OMat"}, "values": {"host_band_gap_eV": 4.59, "stable_charges": [2, 0], "further_charges_may_be_stable": true, "transition_levels": [{"charges": "+2/0", "above_valence_band_eV": 2.22, "below_conduction_band_eV": 2.37}], "formation_energy_with_fermi_level_at_valence_band_top_eV": {"+2": -2.09, "+1": 0.19, "0": 2.35}, "formation_energy_with_fermi_level_in_mid_gap_eV": 2.35, "growth_for_these_energies": {"favours_the_defect": "most", "chemical_potentials_from_elements_at_0_K_eV": {"Sn": -3.41, "Sr": -6.59}, "in_equilibrium_with": ["solid SnO₂ from the Materials Project", "solid SnTe₃O₈ from the Materials Project"]}, "opposite_growth": {"chemical_potentials_from_elements_at_0_K_eV": {"Sn": -3.66, "Sr": -5.8}, "in_equilibrium_with": ["O₂ gas at 1000 K and 1 bar", "solid SrTeO₄ from the Materials Project", "solid Sr₃TeO₆ from the Materials Project"], "adds_to_formation_energy_eV": 1.03}, "capture_of_a_carrier": {"charge_before": 2, "captures": "electron", "zero_phonon_line_eV": 2.31, "relaxation_energy_eV": 0.92, "mean_phonon_energy_meV": 48, "huang_rhys_factor": 19.1, "classical_barrier_to_nonradiative_capture_eV": 0.52, "emission_peak_if_radiative_eV": 1.39, "emission_width_at_300_K_eV": 0.58}}, "ground_state": {"method": "r²SCAN", "program": "our DFT code", "energy_above_hull_meV_per_atom": 0, "magnetic_order": "none"}, "notes_on_the_results": {"notes": ["Aligned by the mean electrostatic potential, HSE06's valence-band top lies 0.84 eV below r²SCAN's, and its conduction-band bottom 0.29 eV above r²SCAN's, whose gap is 3.46 eV with the supercell's settings. These values leave out spin–orbit coupling, which hardly changes the ground state's gap. Unless it is said below, a deep level stays put while those edges move, so its depth changes by that edge's shift.", "The formation energies and levels are from single points in our DFT code with r²SCAN, at the same k-point, on the structures that VASP relaxed: the perfect cell's and the defect's at charges of +2, +1 and 0. The elements' energies are our DFT code's too, as the chemical potentials are. The structures, the spins, the orbitals that decide which states count and the relaxation that follows a capture are VASP's. So are r²SCAN's own gap and band edges above, and the energy by which the perfect crystal traps a carrier, which therefore compares only roughly with the energies here.", "The level (+2/0) takes more than one electron at once, but there the charge +1 lies 0.06 eV higher, so near that a negative U isn't shown.", "At a charge of +2, it has 6 O at 2.27 Å, where Sr had 6 O at 2.55 Å. At a charge of 0, it has 6 O at 2.50 to 2.53 Å, where Sr had 6 O at 2.55 Å.", "At a charge of +2 the defect can capture an electron from the conduction-band bottom, which frees 2.31 eV. The atoms then move, by 3.2 amu^½ Å in mass-weighted distance, and give 0.92 eV to phonons, so the emission peaks at 1.39 eV. Of that relaxation, 0.24 eV is the correction for the cell's size, mostly for the ions' polarisation beyond it. The motion and its forces are only those within the cell. By the forces that set off that motion, the phonons' mean energy is 48 meV, and so the Huang–Rhys factor is 19. That makes the band 0.50 eV wide at half its height in the cold, and 0.58 eV at 300 K. The two states' parabolas cross 0.52 eV up, which is the classical barrier to capture without light. Any error in HSE06's gap passes into these energies. This capture is at the level (+2/+1), 2.28 eV above the valence-band top and 2.31 eV below the conduction-band bottom. That isn't among the levels above, since the state at a charge of +1 misses being stable by 0.06 eV where it comes nearest. In that state, with one unpaired electron and 36% of the atoms' spin on one Sn, it has 6 O at 2.41 Å, where Sr had 6 O at 2.55 Å. Stiff modes rule the phonons' mean energy, so the Huang–Rhys factor is a lower bound. The electron is taken from its band's edge, though by this method it first traps itself in this crystal, by perhaps 0.21 eV, which would lower the zero-phonon line by as much. In our tests in GaN, this method's emission peaks were 0.15 to 0.9 eV too low.", "No run was made at a negative charge, since the search stops where PBEsol shows no level of the defect's own for more electrons, so such a state isn't ruled out.", "O₂ is taken as no richer than at 1000 K and 1 bar, and all else is at 0 K. With the Fermi level less than 1.05 eV above the valence-band top its energy is below zero, so it would form until it had pushed the Fermi level back.", "Only the nearest neighbours are listed, so longer bonds may be left out. HSE06 often makes so wide a gap too narrow, by a few tenths of an eV or, in the widest, by over 2 eV, so levels may lie further from one edge or both than is given, and one just inside the true gap may be missed. The edges' error also passes into the formation energies of charged states, and of those with a shallow or localised carrier."]}, "run_times": {"this_property": ["Our DFT code, r²SCAN single point, 5 runs: from 8 s (9 atoms, 81 k-points) to 60 s (72 atoms, 1 k-point) on 4 vCPUs, summing to 3.1 min.", "Our DFT code, HSE06 single point with band energies (9 atoms, 4×4×4 k-mesh, bands at 1 k-point): 14 s on 16 vCPUs (Intel Xeon).", "Our DFT code, r²SCAN single point with band energies (9 atoms, 6×6×6 k-mesh, bands at 4 k-points): 16 s on 4 vCPUs (Intel Xeon Platinum 8259CL).", "Our DFT code, r²SCAN DFPT Γ-point phonons, permittivity and Born charges with their ground state (9 atoms, 81 k-points, further k-points of its own for the field's response): 53 s on 4 vCPUs (Intel Xeon 6975P-C).", "pydefect, finite-size charge corrections, 10 runs: 2 to 3 s each on 4 vCPUs, summing to 27 s.", "Its runs, timed or not, include those on the perfect crystal, and any on an element, but not those behind its hull of competing phases."]}}